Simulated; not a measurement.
{"formula": "CaYCu2Ge2", "space_group": "P-3m1", "property": "Bader charges", "method": {"name": "r²SCAN, with Bader's analysis of the density", "program": "our DFT code", "known_error": "In our tests on over 100 crystals, our DFT code's and VASP's mean charges of an element differed by 0.01 e in the median, and by about 0.3 e at most, in perchlorates, where our DFT code's match a calculation with all the electrons."}, "notes": ["A Bader charge is not an oxidation state: in a salt it's usually smaller, and in an alloy it also counts how the atoms share the space.", "Our own script averages the atoms' charges, and gives any maximum of the density on a bond between two like atoms of a non-metal or metalloid to those atoms.", "Electrons between the atoms, as in an electride, count as an atom's unless the density has a maximum there."], "structure": {"cell": {"a": 4.133, "c": 8.089}, "sites": [["Ca", "1a", 0, 0, 0], ["Y", "1b", 0, 0, 0.5], ["Cu", "2d", "1/3", "2/3", 0.2596], ["Ge", "2d", "1/3", "2/3", 0.7397]], "relaxed_in": "r²SCAN", "starting_structure": "a calculated one from the Alexandria database"}, "values": {"mean_charges_e": {"Ca": 1.42, "Y": 1.76, "Cu": -0.47, "Ge": -1.12}, "mean_basin_volumes_Å3": {"Ca": 14.2, "Y": 15.6, "Cu": 18.4, "Ge": 26.5}}, "ground_state": {"method": "r²SCAN", "program": "our DFT code", "energy_above_hull_meV_per_atom": 0, "magnetic_order": "none"}, "run_times": {"this_property": ["Our DFT code, r²SCAN single point with Bader charges (6 atoms, 882 k-points): 19 s on 4 vCPUs (AMD EPYC)."]}}